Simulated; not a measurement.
{"material": "ZrO2 with N on 3.12% of the anion sites and compensating vacancies on 1.56% of the O sites, as a (111) film at -2% biaxial strain", "wanted": "its permittivity, stiffness and piezoelectric constants", "series": ["Fluorite oxides with 2 N on anion sites and 1 anion vacancy, in a cell of 32 formula units, as a (111) film at -2% strain: the host changes", "ZrO2 with 2 N on anion sites and 1 anion vacancy, in a cell of 32 formula units, as a (111) film: the strain changes"], "method": "Plane-wave PAW DFT in our DFT code, at 0 K, in a neutral periodic cell of 32 formula units, Zr32O61N2, with a smooth cutoff centred at 570 eV (510 in HSE06). Structures were searched with the learned potential PET-MAD, and relaxed on the forces of r²SCAN+rVV10. Vacancies and guest anions are on the lowest sites that a search of each stress-free phase found. The search for the tetragonal phase leans against forms in which Hf and Zr lose their eighth bond, so such a form can lie lower. The film is a bulk cell with no surfaces, whose plane is held at this strain from the same composition's stress-free polar phase (positive is tensile). It can stretch and shear out of that plane. The other phases are clamped to that plane, each in the lowest of the orientations that fit it best. One that wasn't found may last in an orientation that fits less well. Values in r²SCAN, PBEsol and LDA are each relaxed again in that functional, on its own lattice. Gaps are between the last filled and the first empty level on four k-points that include Γ, after a search for lower electronic states, and HSE06's are on the r²SCAN+rVV10 structures. Optical permittivities and Born charges are by perturbation theory, on k-points that our DFT code refines. The ions' harmonic response, the stiffness and the Berry phases are by finite differences on the k-point (¼, ¼, ¼).", "definitions": "Permittivities are relative and at fixed strain, stiffnesses are at fixed field, and piezoelectric constants are the proper ones. All are those of one domain, with no part from moving walls, hopping defects or a change of phase. Axes 1, 2 and 3 are x, y and z, which lie along or near each cell's a, b and c. In the polar phase a is the long axis, and c points along the polarisation as counted from the fluorite structure. The tetragonal phase has a cell like the fluorite's, and its fourfold axis is that of its largest shift, which is usually a. d33f is along the normal of the film, with the plane across it clamped. A mean is a third of the trace. Stiffnesses are the slopes of the stress in the strained state, and C13 is that of σ3. The effective polar frequency is that at which one vibration with all the Born charges' strength would give the ions' part of the permittivity. The shifts are means along axis 3, for a field or a strain along it, and linearity is tested only there. Coordinations are Hoppe's effective ones.", "known_errors": ["Mean errors of r²SCAN+rVV10 against measurements at room temperature, with marks that were set beforehand: monoclinic and polar fluorites' static permittivity, 17% on 4 values (mark 25%); bulk yttria-stabilised zirconia's static permittivity, 21% on 4 values (mark 20%) and 44% on 1 change with doping, which misses; doped tetragonal and cubic films' static permittivity, 41% on 6 values (mark 25%), which misses; yttria-stabilised zirconia's optical permittivity, 9% on 1 value (mark 10%).", "For HfO2 and its alloys alone, the sizes were off by these amounts: static permittivity −31 to +145% (8 values).", "For ZrO2 and its alloys alone, the sizes were off by these amounts: static permittivity −11 to +27% (6 values); optical permittivity +9% (1 value).", "Laboratories differ by up to about half on these permittivities. Stiffnesses, piezoelectric constants, strained films and uncompensated vacancies weren't checked against measurements.", "Against denser k-meshes, in one or two doped cells, the semilocal permittivities, stiffnesses and e33 moved by 0.2% at most, and the shears' e by under 2%, but the one k-point splits tetragonal HfO2's two equal principal values by up to 6%.", "In 16 polar cells VASP, along our DFT code's patterns of shifts, differed on average by 2.9% in the ions' part of ε33, 3.7% in e33 and 0.6% in C33.", "In 3 doped hafnias, the standard deviation between two or three quasi-random arrangements was 0 to 2% in the monoclinic phase's mean static permittivity, 1 to 5% in the polar one's, 18 to 39% in the tetragonal one's and 7 to 43% in e33.", "In 5 doped zirconias, the standard deviation between two or three quasi-random arrangements was 0 to 1% in the monoclinic phase's mean static permittivity, 1 to 10% in the polar one's, 2 to 7% in the tetragonal one's and 3 to 32% in e33."], "doubts": ["Some of these results are doubtful; see the notes after them."], "phases": {"polar orthorhombic (Pca2₁)": {"mean_static_permittivity": {"r²SCAN+rVV10": 24.5, "r²SCAN": 25.1, "PBEsol": 25.7, "LDA": 24.6}, "static_permittivity_normal_to_the_film": {"r²SCAN+rVV10": 25.8, "r²SCAN": 26.6, "PBEsol": 27.1, "LDA": 25.3}, "static_permittivity_11_22_33": {"r²SCAN+rVV10": [20.7, 24.6, 28.3], "r²SCAN": [21.1, 25.5, 28.7], "PBEsol": [21.8, 26.4, 28.9], "LDA": [20.6, 24.9, 28.4]}, "mean_optical_permittivity": {"r²SCAN+rVV10": 5.14, "r²SCAN": 5.12, "PBEsol": 5.61, "LDA": 5.59}, "e33_C_per_m2": {"r²SCAN+rVV10": -1.67, "r²SCAN": -1.43, "PBEsol": -1.57, "LDA": -1.84}, "e31_C_per_m2": {"r²SCAN+rVV10": -0.78, "r²SCAN": -0.99, "PBEsol": -0.71, "LDA": -0.25}, "e32_C_per_m2": {"r²SCAN+rVV10": -1.78, "r²SCAN": -1.71, "PBEsol": -1.65, "LDA": -1.64}, "e15_C_per_m2": {"r²SCAN+rVV10": -0.07, "r²SCAN": -0.11, "PBEsol": -0.08, "LDA": 0.02}, "e24_C_per_m2": {"r²SCAN+rVV10": 0.75, "r²SCAN": 0.76, "PBEsol": 0.79, "LDA": 0.82}, "d33f_pm_per_V": {"r²SCAN+rVV10": -3.36, "r²SCAN": -3.58, "PBEsol": -3.2, "LDA": -2.92}, "C11_C22_C33_GPa": {"r²SCAN+rVV10": [414, 405, 395], "r²SCAN": [400, 404, 400], "PBEsol": [400, 391, 383], "LDA": [426, 412, 394]}, "C23_C13_C12_GPa": {"r²SCAN+rVV10": [142, 136, 176], "r²SCAN": [142, 130, 167], "PBEsol": [141, 136, 173], "LDA": [149, 153, 192]}, "C44_C55_C66_GPa": {"r²SCAN+rVV10": [84, 86, 121], "r²SCAN": [82, 82, 117], "PBEsol": [78, 81, 115], "LDA": [82, 85, 123]}, "gap_eV": {"r²SCAN+rVV10": 3.75, "r²SCAN": 3.8, "PBEsol": 3.35, "LDA": 3.33, "HSE06": 4.75}, "lattice_constants_A": {"r²SCAN+rVV10": [5.221, 5.041, 5.07], "r²SCAN": [5.235, 5.052, 5.084], "PBEsol": [5.207, 5.032, 5.058], "LDA": [5.164, 4.998, 5.02]}, "what_explains_them_in_r²SCAN+rVV10": {"angles_deg": [88.3, 88.6, 88.5], "volume_per_cation_site_A3": 33.33, "density_g_per_cm3": 6.108, "by_element": {"Zr": {"coordination": 6.7, "bond_A": 2.133, "bader_charge_e": 2.67, "mean_born_charge_e": 5.34, "shift_against_O_pm_per_MV_per_cm": 0.99, "shift_against_O_pm_per_percent_of_strain": -1.24}, "O": {"coordination": 3.4, "bond_A": 2.133, "bader_charge_e": -1.35, "mean_born_charge_e": -2.69}, "N": {"coordination": 3.9, "bond_A": 2.121, "bader_charge_e": -1.69, "mean_born_charge_e": -3.22, "shift_against_O_pm_per_MV_per_cm": 0.69, "shift_against_O_pm_per_percent_of_strain": -1.18}}, "mean_stress_in_the_plane_GPa": -7.6, "anions'_mean_polar_shift_A": 0.279, "vacancies'_and_guest_anions'_sites": [{"what": "N", "bonded_sites": ["Zr", "Zr", "Zr", "Zr"], "nearest_vacancy_A": 4.3}, {"what": "N", "bonded_sites": ["Zr", "Zr", "Zr", "Zr"], "nearest_vacancy_A": 2.6}, {"what": "anion vacancy", "bonded_sites": ["Zr", "Zr", "Zr"]}], "effective_polar_frequency_per_cm": 314, "ions'_part_of_the_permittivity_33": {"linear": 23.2, "between fields of ±1 MV/cm": 23.2}, "with_the_ions_clamped": {"e33_C_per_m2": 0.62, "C33_GPa": 448}, "ions'_part_of_e33_C_per_m2": {"linear": -2.3, "between strains of ±0.5%": -2.3}}}, "tetragonal (P4₂/nmc)": {"orientation": "It has its fourfold axis at about 55° to the film's normal.", "mean_static_permittivity": {"r²SCAN+rVV10": 48.3, "r²SCAN": 60.9, "PBEsol": 46.2, "LDA": 38.8}, "static_permittivity_normal_to_the_film": {"r²SCAN+rVV10": 68.2, "r²SCAN": 94.6, "PBEsol": 62.7, "LDA": 48.5}, "static_permittivity's_principal_values": {"r²SCAN+rVV10": [19.6, 36.8, 88.6], "r²SCAN": [19.6, 38.8, 124.4], "PBEsol": [21.2, 38.1, 79.2], "LDA": [21.7, 34.7, 60.0]}, "mean_optical_permittivity": {"r²SCAN+rVV10": 5.2, "r²SCAN": 5.16, "PBEsol": 5.68, "LDA": 5.72}, "gap_eV": {"r²SCAN+rVV10": 3.98, "r²SCAN": 4.04, "PBEsol": 3.55, "LDA": 3.38, "HSE06": 4.97}, "lattice_constants_A": {"r²SCAN+rVV10": [5.18, 5.076, 5.076], "r²SCAN": [5.202, 5.093, 5.093], "PBEsol": [5.153, 5.07, 5.069], "LDA": [5.093, 5.019, 5.018]}, "share_of_Hf_and_Zr_with_eight_bonds_of_those_that_vacancies_allow": {"r²SCAN+rVV10": 0.93, "r²SCAN": 0.79, "PBEsol": 0.79, "LDA": 1.0}, "what_explains_them_in_r²SCAN+rVV10": {"angles_deg": [87.9, 89.0, 88.5], "volume_per_cation_site_A3": 33.33, "density_g_per_cm3": 6.108, "by_element": {"Zr": {"coordination": 6.7, "bond_A": 2.152, "bader_charge_e": 2.68, "mean_born_charge_e": 5.41, "shift_against_O_pm_per_MV_per_cm": 2.11}, "O": {"coordination": 3.4, "bond_A": 2.151, "bader_charge_e": -1.35, "mean_born_charge_e": -2.73}, "N": {"coordination": 3.7, "bond_A": 2.147, "bader_charge_e": -1.73, "mean_born_charge_e": -3.37, "shift_against_O_pm_per_MV_per_cm": 0.13}}, "mean_stress_in_the_plane_GPa": -2.9, "anions'_mean_tetragonal_shift_along_a_b_c_A": [0.24, 0.0, 0.0], "vacancies'_and_guest_anions'_sites": [{"what": "N", "bonded_sites": ["Zr", "Zr", "Zr", "Zr"], "nearest_vacancy_A": 2.6}, {"what": "anion vacancy", "bonded_sites": ["Zr", "Zr", "Zr", "Zr"]}, {"what": "N", "bonded_sites": ["Zr", "Zr", "Zr", "Zr"], "nearest_vacancy_A": 2.6}], "effective_polar_frequency_per_cm": 212, "ions'_part_of_the_permittivity_33": {"linear": 54.9, "between fields of ±1 MV/cm": 53.1}}}, "monoclinic (P2₁/c)": {"orientation": "It has its long axis (when stress-free) at about 55° to the film's normal, its twofold axis at about 55° to the film's normal and the normal within its acute angle.", "mean_static_permittivity": {"r²SCAN+rVV10": 23.4, "r²SCAN": 23.0, "PBEsol": 23.5}, "static_permittivity_normal_to_the_film": {"r²SCAN+rVV10": 23.4, "r²SCAN": 23.2, "PBEsol": 23.9}, "static_permittivity's_principal_values": {"r²SCAN+rVV10": [17.7, 23.5, 29.0], "r²SCAN": [17.5, 23.2, 28.1], "PBEsol": [18.4, 23.7, 28.6]}, "mean_optical_permittivity": {"r²SCAN+rVV10": 4.98, "r²SCAN": 4.95, "PBEsol": 5.41}, "gap_eV": {"r²SCAN+rVV10": 3.66, "r²SCAN": 3.69, "PBEsol": 3.27, "HSE06": 4.64}, "lattice_constants_A": {"r²SCAN+rVV10": [5.075, 5.162, 5.345], "r²SCAN": [5.086, 5.179, 5.372], "PBEsol": [5.063, 5.158, 5.341]}, "no_value": {"LDA": "It relaxed to a structure nearer to the tetragonal phase. It ended 0.11 Å rms from the pure tetragonal phase, with 0 atoms over 0.7 Å from its sites, and 8% of the way to the polar phase."}, "what_explains_them_in_r²SCAN+rVV10": {"angles_deg": [84.2, 87.2, 88.8], "volume_per_cation_site_A3": 34.78, "density_g_per_cm3": 5.854, "by_element": {"Zr": {"coordination": 6.3, "bond_A": 2.128, "bader_charge_e": 2.67, "mean_born_charge_e": 5.31, "shift_against_O_pm_per_MV_per_cm": 0.52}, "N": {"coordination": 3.6, "bond_A": 2.133, "bader_charge_e": -1.7, "mean_born_charge_e": -3.26, "shift_against_O_pm_per_MV_per_cm": 0.1}, "O": {"coordination": 3.3, "bond_A": 2.13, "bader_charge_e": -1.35, "mean_born_charge_e": -2.68}}, "mean_stress_in_the_plane_GPa": -2.5, "vacancies'_and_guest_anions'_sites": [{"what": "N", "bonded_sites": ["Zr", "Zr", "Zr", "Zr"], "nearest_vacancy_A": 3.9}, {"what": "N", "bonded_sites": ["Zr", "Zr", "Zr", "Zr"], "nearest_vacancy_A": 2.6}, {"what": "anion vacancy", "bonded_sites": ["Zr", "Zr", "Zr"]}], "effective_polar_frequency_per_cm": 317, "ions'_part_of_the_permittivity_33": {"linear": 13.2, "between fields of ±1 MV/cm": 13.2}}}}, "changes": {"from": "ZrO2 with N on 3.12% of the anion sites and compensating vacancies on 1.56% of the O sites, as a (111) film at 0% biaxial strain", "the polar phase's static permittivity normal to the film": {"r²SCAN+rVV10": 0.3, "r²SCAN": 0.3, "PBEsol": 0.3, "LDA": 0.3, "methods_agree_on_the_sign": "too close to tell"}, "the polar phase's e33, in C/m²": {"r²SCAN+rVV10": -0.37, "r²SCAN": -0.3, "PBEsol": -0.34, "LDA": -0.41, "methods_agree_on_the_sign": "yes"}, "the polar phase's d33 with its plane clamped, in pm/V": {"r²SCAN+rVV10": -1.57, "r²SCAN": -1.6, "PBEsol": -1.57, "LDA": -1.63, "methods_agree_on_the_sign": "yes"}, "the tetragonal phase's static permittivity normal to the film, with its fourfold axis at about 55° to the film's normal": {"r²SCAN+rVV10": 25.1, "r²SCAN": 45.9, "PBEsol": 17.3, "LDA": 11.1, "methods_agree_on_the_sign": "yes"}, "the monoclinic phase's static permittivity normal to the film, with its long axis (when stress-free) at about 55° to the film's normal, its twofold axis at about 55° to the film's normal and the normal within its acute angle": {"r²SCAN+rVV10": -2.0, "r²SCAN": -1.7, "PBEsol": -1.3, "methods_agree_on_the_sign": "yes", "note": "In at least one method the other case's monoclinic cell is far from its pure phase."}}, "r²SCAN+rVV10_structure_of_the_polar_phase": {"cell_A": [[10.441, 0.154, 0.138], [0.119, 10.08, 0.138], [0.119, 0.154, 10.139]], "fractional_positions": {"Zr": "0.9866 0.9948 0.9987; 0.9731 0.9708 0.4827; 0.0158 0.7568 0.7514; 0.0128 0.7549 0.2490; 0.9829 0.4950 0.0049; 0.9894 0.4843 0.5030; 0.0137 0.2695 0.7671; 0.0163 0.2584 0.2529; 0.7675 0.9915 0.7489; 0.7643 0.9867 0.2480; 0.7344 0.7607 0.9986; 0.7343 0.7587 0.5008; 0.7639 0.4915 0.7482; 0.7667 0.4893 0.2528; 0.7327 0.2595 0.0023; 0.7345 0.2571 0.5027; 0.4845 0.9928 0.0005; 0.4827 0.9923 0.5011; 0.5153 0.7593 0.7526; 0.5155 0.7592 0.2505; 0.4848 0.4955 0.9969; 0.4902 0.4978 0.4976; 0.5164 0.2589 0.7524; 0.5186 0.2590 0.2509; 0.2624 0.9902 0.7521; 0.2616 0.9900 0.2518; 0.2337 0.7597 0.9985; 0.2325 0.7591 0.5007; 0.2607 0.4859 0.7416; 0.2654 0.4939 0.2467; 0.2366 0.2608 0.0010; 0.2501 0.2661 0.4932", "O": "0.8682 0.8575 0.8735; 0.8772 0.8479 0.6262; 0.8834 0.8540 0.1186; 0.9329 0.5881 0.8182; 0.8171 0.5844 0.5660; 0.9376 0.5793 0.3112; 0.8138 0.5899 0.0707; 0.8661 0.3603 0.8811; 0.8816 0.3492 0.6301; 0.8715 0.3509 0.3801; 0.8818 0.3527 0.1275; 0.9360 0.0898 0.8149; 0.8355 0.0952 0.5724; 0.9272 0.0900 0.3144; 0.8171 0.0895 0.0658; 0.6171 0.8960 0.8733; 0.6324 0.8979 0.6239; 0.6115 0.8937 0.3734; 0.6325 0.8935 0.1233; 0.6850 0.6617 0.8181; 0.5630 0.6622 0.5708; 0.6817 0.6570 0.3208; 0.5633 0.6625 0.0648; 0.6162 0.3937 0.8734; 0.6352 0.3942 0.6241; 0.6202 0.3921 0.3744; 0.6331 0.3957 0.1249; 0.6852 0.1611 0.8203; 0.5679 0.1566 0.5725; 0.6808 0.1563 0.3242; 0.5660 0.1584 0.0718; 0.3683 0.8567 0.8765; 0.3798 0.8543 0.6252; 0.3661 0.8575 0.3758; 0.3814 0.8556 0.1254; 0.4333 0.5884 0.8139; 0.3145 0.5862 0.5623; 0.4340 0.5906 0.3143; 0.3147 0.5893 0.0658; 0.3656 0.3554 0.8708; 0.3916 0.3574 0.6203; 0.3740 0.3619 0.3703; 0.3844 0.3544 0.1213; 0.4301 0.0907 0.8213; 0.3089 0.0923 0.5769; 0.4227 0.0973 0.3258; 0.3169 0.0924 0.0768; 0.1162 0.8910 0.8722; 0.1265 0.9016 0.6203; 0.1185 0.8867 0.3685; 0.1332 0.8950 0.1223; 0.1867 0.6603 0.8137; 0.0663 0.6567 0.5700; 0.1850 0.6595 0.3189; 0.0651 0.6611 0.0638; 0.1170 0.3983 0.8792; 0.1230 0.3930 0.3695; 0.1339 0.3932 0.1252; 0.1782 0.1558 0.8280; 0.1667 0.1461 0.3496; 0.0679 0.1595 0.0754", "N": "0.8671 0.8505 0.3727; 0.1307 0.3663 0.6228"}}, "notes_on_the_results": {"doubts": ["In r²SCAN and PBEsol the tetragonal cell has distorted with the cell's own period, and only 79% of the Hf and Zr that could have eight bonds keep them. That can halve its permittivity. The other methods are in a less distorted form.", "In every method the monoclinic cell lies 37 to 44% of the way from the pure phase to the tetragonal phase, so its permittivity can be far from an undistorted one's."]}, "run_times": ["one phase's search with PET-MAD, and its r²SCAN+rVV10 relaxations in our DFT code, 2 runs (95 atoms): 1,116 to 1,237 s each on 4 vCPUs (AMD EPYC).", "one phase's search with PET-MAD, and its r²SCAN+rVV10 relaxations in our DFT code, 4 runs (95 atoms): 667 to 2,315 s each on 8 vCPUs (AMD EPYC).", "one phase's r²SCAN+rVV10 relaxations in our DFT code as a clamped film, with starts and steps from PET-MAD, 3 runs (95 atoms): 315 to 580 s each on 8 vCPUs (Intel Xeon).", "r²SCAN+rVV10 relaxations and responses to fields and strains, for 3 phases, in our DFT code (95 atoms): 3,083 s on 16 vCPUs (AMD EPYC).", "the phases relaxed again in r²SCAN, in our DFT code, with steps from PET-MAD (95 atoms): 362 s on 8 vCPUs (Intel Xeon).", "r²SCAN relaxations and responses to fields and strains, for 3 phases, in our DFT code (95 atoms): 2,288 s on 16 vCPUs (Intel Xeon).", "the phases relaxed again in PBEsol, in our DFT code, with steps from PET-MAD (95 atoms): 257 s on 8 vCPUs (Intel Xeon).", "PBEsol relaxations and responses to fields and strains, for 3 phases, in our DFT code (95 atoms): 1,605 s on 16 vCPUs (AMD EPYC).", "the phases relaxed again in LDA, in our DFT code, with steps from PET-MAD (95 atoms): 455 s on 8 vCPUs (Intel Xeon).", "LDA relaxations and responses to fields and strains, for 2 phases, in our DFT code (95 atoms): 1,709 s on 16 vCPUs (Intel Xeon).", "HSE06 single points in our DFT code, with a search for lower electronic states (95 atoms): 23 s on one H100."]}